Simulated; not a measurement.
{"material": "amorphous Ti₃₉Al₃₀W₂₅Ta₆", "nominal_atomic_percent": {"Al": 30.0, "Ta": 6.0, "Ti": 39.0, "W": 25.0}, "how_its_cells_were_made": "The learned potential PET-MAD-S 1.6 cooled 6 melts of about 100 atoms (starting temperature 2500 to 2800 K) at 27 to 250 K/ps, with its pressure corrected to DFT's, to 45% of their starting temperature, and then to 300 K in a few ps. VASP, in r²SCAN at one k-point, without spin, then relaxed each glass's atoms and volume at 0 K. So fast a quench leaves more disorder than a real glass has, and the composition may really crystallise or unmix.", "cell": "Number 3 of 6. One cell's values scatter about the glass's.", "atoms_in_the_cell": {"Al": 30, "Ta": 6, "Ti": 39, "W": 25}, "structure": {"method": "A learned potential's quench, relaxed in r²SCAN by VASP.", "cubic_cell_side_angstrom": 11.812, "positions_angstrom": {"Al": [[2.1, 5.28, 11.49], [1.88, 10.08, 4.9], [2.32, 5.04, 3.9], [7.75, 1.16, 4.7], [6.11, 6.39, 0.54], [11.62, 11.6, 5.79], [10.59, 11.71, 0.59], [7.69, 5.66, 5.36], [6.56, 2.02, 11.36], [1.14, 2.17, 3.8], [6.31, 10.97, 5.73], [4.23, 11.52, 7.73], [2.82, 7.57, 4.42], [11.6, 8.87, 6.29], [5.39, 1.69, 6.37], [5.68, 9.45, 8.58], [6.7, 7.41, 6.89], [10.12, 4.84, 5.8], [9.29, 0.31, 2.82], [8.88, 3.98, 3.39], [6.8, 7.27, 9.65], [11.76, 8.79, 3.56], [2.01, 8.0, 7.09], [8.01, 9.72, 7.23], [9.11, 2.13, 0.03], [1.98, 6.6, 9.23], [4.25, 6.54, 10.66], [3.54, 6.32, 1.64], [9.57, 7.69, 9.08], [5.02, 10.75, 1.5]], "Ta": [[9.84, 4.65, 10.28], [8.33, 5.43, 8.1], [9.49, 0.31, 9.82], [3.1, 9.39, 9.36], [2.69, 10.72, 0.12], [10.37, 3.12, 7.87]], "Ti": [[4.72, 4.01, 11.8], [5.45, 4.32, 7.17], [4.51, 6.89, 8.08], [8.73, 7.05, 11.59], [2.55, 0.78, 5.58], [0.79, 4.13, 9.1], [11.47, 6.18, 7.77], [7.81, 4.32, 0.69], [1.53, 10.68, 7.63], [7.88, 3.0, 6.67], [6.93, 0.28, 8.47], [11.74, 4.04, 0.33], [9.38, 7.51, 6.34], [4.21, 1.44, 0.59], [5.02, 6.02, 4.91], [9.4, 9.35, 2.26], [2.46, 3.41, 1.76], [4.95, 2.08, 9.32], [2.68, 5.41, 6.62], [5.06, 4.25, 2.59], [7.62, 11.47, 0.41], [5.18, 8.91, 11.31], [4.44, 8.89, 6.22], [10.47, 2.14, 4.98], [0.38, 1.21, 8.1], [7.06, 10.71, 3.13], [5.12, 1.18, 3.49], [0.2, 11.45, 2.94], [11.8, 8.97, 0.75], [10.83, 2.31, 2.07], [7.82, 9.75, 10.0], [9.35, 10.25, 4.92], [7.48, 6.42, 2.75], [0.3, 8.65, 9.37], [0.84, 6.52, 2.0], [0.34, 11.06, 10.3], [2.52, 9.16, 2.27], [5.24, 8.08, 2.86], [9.21, 0.57, 7.0]], "W": [[0.35, 6.48, 5.11], [4.35, 10.25, 4.05], [3.63, 4.48, 9.19], [11.56, 6.57, 10.98], [9.9, 9.51, 11.09], [7.23, 8.88, 1.15], [2.79, 0.21, 2.77], [11.53, 4.46, 3.47], [2.15, 8.0, 11.62], [6.44, 4.66, 9.94], [7.3, 8.52, 4.57], [6.42, 3.51, 4.46], [11.46, 1.95, 10.53], [1.22, 1.13, 0.81], [2.6, 0.47, 9.75], [0.83, 3.65, 6.13], [10.11, 5.67, 1.57], [8.16, 2.68, 9.37], [2.36, 2.79, 10.82], [2.94, 2.51, 7.57], [3.71, 3.22, 4.99], [9.88, 6.87, 3.84], [10.46, 10.27, 8.09], [5.15, 11.41, 10.43], [7.18, 2.1, 2.17]]}}, "density": {"method": "The volume that VASP's r²SCAN gave after the learned potential's quench.", "known_error": "Against 31 measured amorphous metals it was 3% high on average, and its root-mean-square error in a change was 9%.", "g_per_cm3": 8.42}, "resistivity": {"method": "Calculated by the Kubo–Greenwood formula, in r²SCAN without spin, by our plane-wave PAW DFT code, at 500 eV on a shifted 3×3×3 mesh. The formula's delta function is broadened to a half-width of 0.1 eV at 1/e of its height. The conductivity is averaged over the axes. The structure is VASP's relaxed one, with no thermal motion, so the temperature enters only by the Fermi function. Spin–orbit coupling, localisation beyond the cell, and a real sample's impurities, voids and surfaces are left out.", "known_error": "It narrowly missed our bar on 93 measured amorphous metals with under 40% of Mn, Fe and Co. It was about 10% low on average, and the root-mean-square error of the logarithm was 26% (32% among films), against 53% for one constant. By a split made afterwards, the 71 that are based on transition metals give 21% against 28%, with 83% of clearly different pairs in the right order, where our bar is 85%. All ten that measure over 300 µΩ cm came out at 0.4 to 0.7 of that. Only one of the 93 held nitrogen, and none was a boride or phosphide of an early transition metal.", "cautions": ["Some of these results are doubtful; see the notes after them."], "at_300_k_microohm_cm": 190.0, "at_other_broadenings_microohm_cm": {"0.05 eV": 195.0, "0.2 eV": 182.0, "0.4 eV": 171.0}, "notes_on_the_results": {"cautions": ["In this cell, Bragg reflections are stronger than in most of our glasses, and such partial order can lower the resistivity.", "In this cell, the program found no broadening at which the conductivity is level at 300 K.", "Among the checked alloys that were calculated at 100 to 200 µΩ cm, one constant did as well as this method (22%), so a small difference from another such alloy may not be real."]}}, "density_of_states": {"method": "Our sums over the same levels, in r²SCAN without spin, by our plane-wave PAW DFT code, each broadened by exp(−x²/s²) with s = 0.15 eV, and counting both spins.", "known_error": "It wasn't checked against measurements. A measured Sommerfeld coefficient is larger than the bare one, by the electrons' coupling to vibrations and spins.", "at_the_fermi_level_per_ev_and_atom": 0.75}, "run_times": ["r²SCAN ground state and Kubo–Greenwood sums in our DFT code (100 atoms): 219 s on 16 vCPUs (AMD EPYC)."]}